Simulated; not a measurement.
{"formula": "AgIn3P2Te2", "space_group": "P-4m2", "property": "point defect", "of": {"defect": "Te on P's site"}, "method": {"name": "HSE06 supercell at one k-point, with the atoms held where r²SCAN+rVV10 left them after a search in PBEsol, and corrected for its size", "program": "VASP 6.6.1, with our DFT code for the band gap and the permittivities, and pydefect 0.10.1 for the correction", "known_error": "This sort of defect wasn't checked systematically, but donors' levels deeper than 0.1 eV were 0.3 eV from measured ones on average, and anion vacancies' 0.5 eV."}, "notes": ["Only the nearest neighbours are listed, so longer bonds may be left out.", "A shallow level's depth isn't the hybrid's own, since the model takes its mass and permittivity from the study in r²SCAN.", "The remaining notes are on the crystal's structure and ground state.", "The ground state's two gaps alone don't show whether spin–orbit coupling has inverted the bands.", "r²SCAN+rVV10 puts Cu's and Ag's filled d levels too high, so such a compound's gap is typically 0.6 to 1.1 eV too narrow, and can close.", "With spin–orbit coupling a gap in r²SCAN+rVV10 is usually too narrow, unless the bands are inverted, so it needn't be nearer the real one than the gap without."], "caution": "Some of these results are doubtful; see the notes after them.", "structure": {"cell": {"a": 4.301, "c": 12.629}, "sites": [["Ag", "1a", 0, 0, 0], ["In", "1d", 0, 0, 0.5], ["In", "2f", 0.5, 0.5, 0.2755], ["P", "2g", 0, 0.5, 0.3877], ["Te", "2g", 0, 0.5, 0.8642]], "relaxed_in": "r²SCAN+rVV10", "starting_structure": "a calculated one, made by putting other elements into a structure from the Materials Project or the Crystallography Open Database and relaxing it with the learned potential PET-OMat"}, "values": {"host_band_gap_eV": 0.72, "stable_charges": [1, 0], "transition_levels": [{"charges": "+1/0", "above_valence_band_eV": 0.72, "below_conduction_band_eV": 0.0, "kind": "shallow donor"}]}, "ground_state": {"method": "r²SCAN+rVV10", "program": "our DFT code", "energy_above_hull_meV_per_atom": 25, "magnetic_order": "none"}, "notes_on_the_results": {"notes": ["Charges from +1 to −1 were calculated, in a supercell of 48 atoms whose images lie 9.6 Å apart. There, at one mean-value k-point, away from Γ, VASP relaxed ten defect structures with PBEsol, and then, with r²SCAN+rVV10, the best at each charge that the defect held. A relaxation stops, often at its first step in the second functional, once it is predicted to gain under 4 meV more in the first or 8 meV in the second, and that gain is counted. One that runs out of steps may have up to 50 meV left. The size correction (after Kumagai and Oba) uses a static permittivity of 11.1 to 11.6 by axis, from our DFT code's perturbation theory with r²SCAN. That functional gives this crystal a direct gap of only 0.35 eV, so the permittivity is a rough one, from a coarse k-mesh that avoids the points of high symmetry.", "VASP then ran HSE06 on two of the defect's structures and on the perfect cell, with the atoms held. Those are the states that were stable in r²SCAN or might become so, and the hybrid hasn't tested any other charge. The valence-band top is the perfect cell's highest level, moved by r²SCAN's step from its k-point to the true top, and the gap of 0.7 eV is HSE06's by our DFT code. These values leave out spin–orbit coupling, which narrows the ground state's gap by 0.12 eV.", "As the Fermi level rises through the gap, the defect's charge goes from +1 to 0. (+1/0) is shallow: no deeper state of its electron was found, and a hydrogen-like model with a calculated band mass of 0.084 free-electron masses binds it by under 0.01 eV. No negative state was found to be stable in the gap.", "Counting from the valence-band top, the study from r²SCAN+rVV10's energies, in the same gap, has (+1/0) shallow, under 0.01 eV from the conduction-band bottom by a hydrogen-like model.", "At a charge of +1, it has 4 In at 2.87 Å, where P had 4 In at 2.58 Å.", "In HSE06 some of the charge is in a band at a charge of 0, so that state is left out.", "At a charge of −1 the extra electrons spread widely from each of the search's usual starting structures that settled in PBEsol, whose conduction band lies too low. So four distorted starting structures were relaxed again at a k-point where that band lies 0.43 eV higher. The lowest structure that kept those electrons localised gave no such state back at the usual k-point, with its atoms held. A DX centre isn't ruled out.", "These further numbers aren't settled. A state at a charge of 0 isn't counted, since some of the charge is in a band. If it is counted, then by HSE06's own states, at +1 and 0, (+1/0) lies 0.69 eV inside the conduction band. The energy of so spread an electron depends on the cell. At its one k-point, the perfect crystal's lowest empty level lies 0.94 eV above the conduction-band bottom, and the electron gains up to 0.09 eV by exchange with itself."]}, "run_times": {"this_property": ["Our DFT code, r²SCAN single point, 2 runs (8 atoms): 6 s (36 k-points) and 9 s (144 k-points) on 4 vCPUs (AMD EPYC 9R45).", "Our DFT code, r²SCAN single point with band energies, 4 runs (8 atoms): from 10 s (100 k-points, bands at 3 k-points) to 29 s (100 k-points, bands at 78 k-points) on 4 vCPUs (Intel Xeon), summing to 65 s.", "Our DFT code, HSE06 single point with band energies (8 atoms, 147 k-points, bands at 4 k-points): 2.3 min on 16 vCPUs (AMD EPYC).", "Our DFT code, HSE06 single point (8 atoms, 147 k-points): 84 s on 16 vCPUs (Intel Xeon).", "Our DFT code, r²SCAN DFPT permittivity and Born charges with their ground state (8 atoms, 36 k-points): 3.2 min on 4 vCPUs (Intel Xeon 6975P-C).", "Our DFT code, r²SCAN DFPT Γ-point phonons with their ground state (8 atoms, 36 k-points): 26 min on 4 vCPUs (Intel Xeon Platinum 8375C).", "pydefect, finite-size charge corrections, 11 runs: 2 s each on 4 vCPUs, summing to 22 s.", "Its runs, timed or not, include those on the perfect crystal, and the semilocal search for the defect's structures."]}}